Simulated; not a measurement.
{"formula": "CaLa2ScBi4", "space_group": "P2/m", "property": "electric field gradients and quadrupole couplings", "method": {"name": "r²SCAN+rVV10", "program": "dft", "known_error": "In our tests on 74 crystals, 83 quadrupole couplings of various elements lay typically 10% from the measured ones, and within 25% four times in five, though small ones can be far off."}, "notes": ["The gradients are for atoms at rest. Vzz is the tensor's principal value of largest size. A coupling is the size of eQVzz/h, for the isotope's tabulated quadrupole moment Q (Stone, IAEA, INDC(NDS)-0833, 2021, and for Bi arXiv:2503.19488). A site's number counts its element's sites in the structure's order. The gradients are calculated with harder PAW data than usual, which can change the gradients at elements other than Bi by about a tenth.", "Spin–orbit coupling is left out, which can move the gradients at and beside Bi. In our tests it moved some heavy elements' by next to nothing, and Bi's in Bi₂Se₃ by over half."], "structure": {"cell": {"a": 7.71, "b": 4.57, "c": 7.984, "beta": 109.78}, "sites": [["Ca", "1a", 0, 0, 0], ["La", "1e", 0.5, 0.5, 0], ["La", "1g", 0.5, 0, 0.5], ["Sc", "1f", 0, 0.5, 0.5], ["Bi", "2m", 0.2282, 0, 0.7335], ["Bi", "2n", 0.2344, 0.5, 0.2556]], "relaxed_in": "r²SCAN+rVV10", "starting_structure": "a calculated one from the Alexandria database"}, "values": {"sites": {"Ca": {"Vzz_1e21_V_per_m2": 0.12, "asymmetry": 0.29, "isotope": "43Ca", "quadrupole_coupling_size_MHz": 0.121, "highest_NQR_line_MHz": 0.026}, "La1": {"Vzz_1e21_V_per_m2": 1.49, "asymmetry": 0.31, "isotope": "139La", "quadrupole_coupling_size_MHz": 7.41, "highest_NQR_line_MHz": 1.57}, "La2": {"Vzz_1e21_V_per_m2": 1.69, "asymmetry": 0.03, "isotope": "139La", "quadrupole_coupling_size_MHz": 8.42, "highest_NQR_line_MHz": 1.8}, "Sc": {"Vzz_1e21_V_per_m2": -0.42, "asymmetry": 0.35, "isotope": "45Sc", "quadrupole_coupling_size_MHz": 2.26, "highest_NQR_line_MHz": 0.478}, "Bi1": {"Vzz_1e21_V_per_m2": -8.22, "asymmetry": 0.59, "Vzz_axis": "at 74° to its shortest bond (to Sc)", "isotope": "209Bi", "quadrupole_coupling_size_MHz": 83.9, "highest_NQR_line_MHz": 13.6}, "Bi2": {"Vzz_1e21_V_per_m2": 8.97, "asymmetry": 0.1, "Vzz_axis": "along a", "isotope": "209Bi", "quadrupole_coupling_size_MHz": 91.5, "highest_NQR_line_MHz": 15.2}}}, "ground_state": {"method": "r²SCAN+rVV10", "program": "dft", "energy_above_hull_meV_per_atom": 77, "magnetic_order": "none"}, "notes_on_the_results": {"notes": ["By Löwdin's projections, Bi1's p orbital along the axis of Vzz holds 1.32 electrons, and the two across it 1.30 each on average; Bi2's p orbital along the axis of Vzz holds 1.28 electrons, and the two across it 1.31 each on average. These counts move charge from anions to cations, so they compare only between sites with like neighbours, and to about 0.03 electron. In our tests an imbalance of under 0.2 electron followed the gradient poorly.", "At Ca, La1, La2 and Sc, a coarser mesh of k-points may change the gradient by up to a quarter, or by 0.04 × 10²¹ V/m² where it is small."]}, "run_times": {"this_property": ["r²SCAN+rVV10 single point with electric field gradients, 2 runs (8 atoms, 800 eV cutoff): 50 s (686 k-points) and 66 s (1,458 k-points) on 16 vCPUs (AMD EPYC).", "r²SCAN+rVV10 single point (8 atoms, 336 k-points): 20 s on 16 vCPUs (Intel Xeon).", "Together these used 36 vCPU-minutes."]}}